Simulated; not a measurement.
{"formula": "Sr2PtCu3Ge4", "space_group": "P-4m2", "property": "orbital make-up of the electronic states", "method": {"name": "r²SCAN, with Löwdin's projections of the states", "program": "our DFT code", "known_error": "In our tests on 61 crystals, our DFT code and VASP agreed within 0.05 eV on a centre and 1 point on a share nine times in ten, but another choice of orbitals often changes a share by 10 to 60% of itself, and typically moves a centre by 0.1 eV, or by 0.3 for an early metal's d and 0.7 for a metal's p."}, "notes": ["Our DFT code projects the states on free atoms' orbitals, made orthogonal by Löwdin's method, and our own script averages over energy, so counts and shares are approximate.", "A shell's centre is the mean energy of the middle 80% of its filled states, over all its element's atoms, and its marks are the means around their 10% and 90% points. Its count includes its share of the bonds, so a formally empty shell has one too.", "Energies are from the Fermi level, and states are counted down to −12 eV, or −17 for Ge 4s and Ge 4p. A shell may have gaps between its marks, so its centre is a mean and needn't be a level. Weight in a distant band can pull a mark far out, and the centre too.", "Densities of states are of both spins, and are converged to about 5%, except beside narrow peaks and in dips. Those at the Fermi level are averaged over about 0.1 eV, so beside a steep edge they take in its tail.", "The rest of the states lies in shells that aren't named, such as most elements' outer s, or in no orbital, as between the atoms. Most metals' empty p shells aren't projected on, so their neighbours' counts and shares take in part of that weight.", "The empty d shell of Sr is projected on for the shares, and not for the counts.", "The d shell of Sr is wide enough to take in part of the neighbours' states, so its weight at the Fermi level can be too high.", "These states are calculated without spin–orbit coupling, which would split Pt 5d."], "values": {"filled_shells": {"Pt 5d": {"electrons_per_atom": 9.1, "centre_eV": -3.69, "lower_mark_eV": -5.3, "upper_mark_eV": -1.7}, "Cu 3d": {"electrons_per_atom": 9.7, "centre_eV": -3.36, "lower_mark_eV": -4.2, "upper_mark_eV": -2.4}, "Ge 4s": {"electrons_per_atom": 1.6, "centre_eV": -8.61, "lower_mark_eV": -10.5, "upper_mark_eV": -2.7}, "Ge 4p": {"electrons_per_atom": 3.3, "centre_eV": -3.03, "lower_mark_eV": -5.9, "upper_mark_eV": -0.5}}, "states_at_the_fermi_level_per_eV_per_atom": 0.44, "mean_states_per_eV_per_atom_in_ranges_from_the_fermi_level": {"−1.5 to 0 eV": 0.48, "−0.3 to 0 eV": 0.44, "0 to 0.3 eV": 0.41, "0 to 1.5 eV": 0.32}, "shares_at_the_fermi_level_percent": {"Ge 4p": 45, "Sr 4d": 19, "Pt 5d": 10, "Cu 3d": 10, "Ge 4s": 6, "the rest": 9}, "states_at_the_fermi_level_per_eV_per_atom_of_its_element": {"Sr 4d": 0.42, "Pt 5d": 0.46, "Cu 3d": 0.15, "Ge 4s": 0.07, "Ge 4p": 0.5}}, "structure": {"cell": {"a": 4.297, "c": 10.164}, "sites": [["Sr", "2g", 0, 0.5, 0.2515], ["Pt", "1a", 0, 0, 0], ["Cu", "1b", 0.5, 0.5, 0], ["Cu", "2g", 0, 0.5, 0.6266], ["Ge", "1c", 0.5, 0.5, 0.5], ["Ge", "1d", 0, 0, 0.5], ["Ge", "2g", 0, 0.5, 0.872]], "relaxed_in": "r²SCAN", "starting_structure": "a calculated one from the Alexandria database"}, "ground_state": {"method": "r²SCAN", "program": "our DFT code", "energy_above_hull_meV_per_atom": 45, "magnetic_order": "none"}, "notes_on_the_results": {"notes": ["Within 1.5 eV of the Fermi level the density of states, per eV and atom and averaged over about 0.1 eV, is highest (0.60) at −1.40 eV. Within 1.5 eV of the Fermi level it is lowest (0.22) at +1.25 eV."]}, "run_times": {"this_property": ["Our DFT code, r²SCAN single point with density of states, 2 runs (10 atoms, 256 k-points, 1,575-point k-mesh for the density of states): 38 to 39 s each on 16 vCPUs (AMD EPYC).", "Of these, the runs added for the analysis of the shells (methods run: r²SCAN) used 10 vCPU-minutes.", "Of these, the runs added for the analysis of the Fermi level (methods run: r²SCAN) used 10 vCPU-minutes.", "A calculation may also rest on runs that weren't added for it."]}}